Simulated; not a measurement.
{"formula": "Rb2AmBr6", "space_group": "C2/m", "property": "magnetic ground state among collinear orders", "method": {"name": "r²SCAN+rVV10", "program": "dft", "known_error": "On compounds of Ce, Yb and the actinides in our tests, it told rightly whether a magnet has a net moment or is an antiferromagnet in 29 of 41, and gave moments to 30 of 43 that have no magnetic order."}, "notes": ["The moments are spins alone, and a site's is that within a sphere whose radius is about 0.4 of its atom's shortest bond.", "A label such as Br2 counts that element's sites, in the structure's order.", "The values with spin–orbit coupling rest on a further run, with no atom moved and the spins started along c. All the others leave it out.", "Nearly all the compounds of Am from which the hull is built are copies of like elements' compounds, so a missing competing phase is likelier than usual.", "A partly filled 5f shell has several states in r²SCAN, and a calculation can end in one that is up to 0.1 eV per atom above the lowest, with another gap and another ranking of the magnetic orders. An order of the 5f electrons can distort a crystal far more here than it really does: in our tests it strained a cubic one by 3.5%. In our tests against measurement, r²SCAN bound trivalent americium too weakly, by about 0.8 eV for each Am atom, and tetravalent by 0.4. So it can make americium divalent where it really isn't.", "The moments on americium are the spins alone, without the orbital moment, which opposes the spin and is usually as large or larger. The real moments on americium, and their order, may be quite different, or they may vanish.", "r²SCAN puts the filled 5f levels of americium too high and the empty ones too low, so the real gap may be much wider than r²SCAN's, as it was by 1.5 to 2 eV in our tests of three dioxides."], "caution": "Some of these results are doubtful; see the notes after them.", "values": {"magnetic_order": "ferromagnetic", "kind_of_order_is_decided_in_this_method": false, "net_moment_μB_per_formula_unit": 5.0, "magnetisation_T": 0.19, "site_moments_μB": {"Am": 5.36, "Br2": -0.1, "Br1": -0.07}, "with_spin_orbit": {"sizes_of_spin_moments_μB": {"Am": 5.11}, "net_spin_moment_μB_per_formula_unit": 4.89}, "without_it_on_the_same_k_points": {"sizes_of_spin_moments_μB": {"Am": 5.36}, "net_spin_moment_μB_per_formula_unit": 5.0}, "list_of_orders_from_another_structure_or_filling": [{"order": "parallel spins", "energy_meV_per_magnetic_atom": 0}, {"order": "spins opposed in all of the Am–Am pairs at 6.21 Å, none at 7.57 Å and none at 7.60 Å", "energy_meV_per_magnetic_atom": 0.5}, {"order": "spins opposed in none of the Am–Am pairs at 6.21 Å, all at 7.57 Å and half at 7.60 Å", "energy_meV_per_magnetic_atom": 5.0}, {"order": "spins opposed in none of the Am–Am pairs at 6.21 Å, none at 7.57 Å and all at 7.60 Å", "energy_meV_per_magnetic_atom": 14.6}]}, "structure": {"cell": {"a": 13.189, "b": 7.568, "c": 6.214, "beta": 92.43}, "sites": [["Rb", "4i", 0.3303, 0, 0.7553], ["Am", "2a", 0, 0, 0], ["Br", "4i", 0.175, 0, 0.2673], ["Br", "8j", 0.0865, 0.2594, 0.7616]], "relaxed_in": "r²SCAN+rVV10", "starting_structure": "a guess, made by putting other elements into a structure that a learned potential had relaxed, and scaling its cell"}, "ground_state": {"method": "r²SCAN+rVV10", "program": "dft", "energy_above_hull_meV_per_atom": 49}, "notes_on_the_results": {"notes": ["By their coarse meshes of k-points, the list's energies can be several meV off.", "The runs in the list of orders had another structure, spin state or filling of the orbitals than the ground state, so their energies don't measure the coupling of its spins.", "The crystal's relaxation began in space group P-3m1 with 9 atoms in the primitive cell, and didn't keep that symmetry.", "Another structure of this formula, one built by analogy with a form of Rb₂CeBr₆, in space group P2_1/c, lies 12 meV per atom below the crystal.", "The magnetic order is undecided, since the lowest states are too close to rank with confidence. One of them has opposed spins and no net moment, and the values are for another.", "This is the lowest state found from 11 collinear starts. The list's distances and energies, per Am, are from rougher runs with fewer k-points, on one structure close to the final one. With the two compared states relaxed and with the full k-points, the best other state lies 0.5 meV per Am higher. The gap depends on the order: in r²SCAN+rVV10 and on the same k-points, another state, with opposed spins and no net moment, has a gap that is 0.11 eV wider. The list leaves out further states, from +14.9 up.", "The starting structure's symmetry leaves electrons in a partly filled degenerate level, so strains that split it were tried too, and led to this state.", "Parallel spins gain 53 meV per Am on leaving the crystal's symmetry, under which the electrons share a degenerate level's orbitals equally. That comes from filling some of those orbitals rather than others, together with the distortion, and mostly from the filling if the atoms hardly move.", "Spin–orbit coupling, which the search of orders leaves out, splits an f shell's levels by itself, so the real crystal may gain nothing by distorting."]}}